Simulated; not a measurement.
{"formula": "Fr4PoSe", "space_group": "P4/mmm", "property": "orbital make-up of the electronic states", "method": {"name": "r²SCAN+rVV10, with Löwdin's projections of the states", "program": "our DFT code", "known_error": "In our tests on 61 crystals, our DFT code and VASP agreed within 0.05 eV on a centre and 1 point on a share nine times in ten, but another choice of orbitals often changes a share by 10 to 60% of itself, and typically moves a centre by 0.1 eV, or by 0.3 for an early metal's d and 0.7 for a metal's p."}, "notes": ["Our DFT code projects the states on free atoms' orbitals, made orthogonal by Löwdin's method, and our own script averages over energy, so counts and shares are approximate.", "A shell's centre is the mean energy of the middle 80% of its filled states, over all its element's atoms, and its marks are the means around their 10% and 90% points. Its count includes its share of the bonds, so a formally empty shell has one too.", "Energies are from the valence-band top, and states are counted down to −17 eV. A shell may have gaps between its marks, so its centre is a mean and needn't be a level. Weight in a distant band can pull a mark far out, and the centre too.", "The shares of the highest filled and the lowest empty state are means over any states that are degenerate with them. Those within 0.3 eV can differ, since a flatter band nearby can outweigh that state.", "These states are calculated without spin–orbit coupling, which would split Po 6p and Se 4p.", "The remaining notes are on the crystal's structure and ground state.", "Nearly all the compounds of Fr and Po from which the hull is built are copies of like elements' compounds, so a missing competing phase is likelier than usual.", "Without spin–orbit coupling, the gap in r²SCAN+rVV10 of a compound of Pb, Bi or Po can be far wider than the real one, as it is in PbTe and Bi₂Te₃.", "With spin–orbit coupling a gap in r²SCAN+rVV10 is usually too narrow, so it needn't be nearer the real one than the gap without."], "caution": "Some of these results are doubtful; see the notes after them.", "values": {"filled_shells": {"Po 6p": {"electrons_per_atom": 5.3, "centre_eV": -0.34, "lower_mark_eV": -0.8, "upper_mark_eV": -0.1}, "Se 4p": {"electrons_per_atom": 5.4, "centre_eV": -0.39, "lower_mark_eV": -0.7, "upper_mark_eV": -0.1}}, "shares_within_0.3_eV_of_the_valence_band_top_percent": {"Po 6p": 55, "Se 4p": 36, "the rest": 8}, "shares_within_0.3_eV_of_the_conduction_band_bottom_percent": {"Po 6p": 3, "Se 4p": 1, "the rest": 96}, "shares_of_the_highest_filled_state_percent": {"Po 6p": 55, "Se 4p": 39, "the rest": 6}, "shares_of_the_lowest_empty_state_percent": {"the rest": 100}}, "structure": {"cell": {"a": 6.203, "c": 8.954}, "sites": [["Fr", "4i", 0, 0.5, 0.2672], ["Po", "1a", 0, 0, 0], ["Se", "1d", 0.5, 0.5, 0.5]], "relaxed_in": "r²SCAN+rVV10", "starting_structure": "a guess, made by putting other elements into another crystal's structure, with its cell estimated from like compounds, by learned potentials and a fit to DFT's volumes"}, "ground_state": {"method": "r²SCAN+rVV10", "program": "our DFT code", "energy_above_hull_meV_per_atom": 34, "magnetic_order": "none"}, "notes_on_the_results": {"notes": ["The rest of the states lies in shells that aren't named, such as most elements' outer s, or in no orbital, as between the atoms. At the conduction-band bottom it is so large that the named shells are a poor description. Most metals' empty p shells aren't projected on, so their neighbours' counts and shares take in part of that weight."]}, "run_times": {"this_property": ["Our DFT code, r²SCAN+rVV10 single point with density of states (6 atoms, 48 k-points, 567-point k-mesh for the density of states): 25 s on 16 vCPUs (Intel Xeon)."]}}